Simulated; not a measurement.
{"formula": "Cu3AsS4", "space_group": "I-42m", "property": "vacancy", "of": {"defect": "As vacancy", "charge": 0}, "method": {"name": "r²SCAN supercell, relaxed in a fixed cell", "program": "dft", "known_error": "In 25 pure metals the vacancy's energy was 0.3 eV from the measured one on average and up to 1.1 eV off; no alloy or metallic compound was checked, and of magnetic compounds only two oxides, whose O vacancies were 0.3 and 0.9 eV too high."}, "notes": ["It is in a supercell of 48 atoms that repeats every 9.8 Å.", "In the compound the chemical potential of As is at most its element's, and wherever it is lower, the vacancy costs less by as much.", "The remaining notes are on the crystal's structure and ground state.", "r²SCAN puts Cu's and Ag's filled d levels too high, so such a compound's gap is typically 0.6 to 1.1 eV too narrow, and can close."], "values": {"formation_energy_with_its_atom_put_in_its_element_eV": 2.43, "the_same_with_no_atom_moved_eV": 2.88, "element_as": "black As (space group Cmce, not its usual form)", "change_of_net_moment_muB": 0.0}, "structure": {"cell": {"a": 5.259, "c": 10.481}, "sites": [["Cu", "2a", 0, 0, 0], ["Cu", "4d", 0, 0.5, 0.25], ["As", "2b", 0, 0, 0.5], ["S", "8i", 0.2531, 0.2531, 0.1258]], "relaxed_in": "r²SCAN", "starting_structure": "a calculated one from the Materials Cloud three-dimensional crystals database, as copied in the data set Massive Atomic Diversity"}, "ground_state": {"method": "r²SCAN", "program": "dft", "energy_above_hull_meV_per_atom": 22, "magnetic_order": "none"}, "notes_on_the_results": {"notes": ["Relaxing moves the nearest atoms: 4 S by 0.05 Å inwards on average.", "A learned potential (PET-OMat) gave DFT its first guess. It also pushed the atoms around this vacancy to look for other minima, and the lowest that it reached in that way led DFT to a higher form. Also relaxed: the same site from a pushed guess, 0.43 eV higher (its largest move is S's 0.80 Å and its shortest new contact is S–S at 2.15 Å)."]}, "run_times": {"this_property": ["The learned potential PET-OMat, relaxations of a supercell with a vacancy (47 atoms, 1 defect position): 20 s on 16 vCPUs (Intel Xeon).", "r²SCAN relaxation in a fixed cell, 3 runs (3×3×3 k-mesh): from 71 s (47 atoms, 5 steps) to 82 s (47 atoms, 6 steps) on 16 vCPUs (AMD EPYC), summing to 3.8 min.", "r²SCAN single point, 6 runs (47 atoms): from 34 s (3×3×3 k-mesh) to 4.2 min (180 k-points) on 16 vCPUs (AMD EPYC), summing to 11 min.", "r²SCAN single point, 2 runs (8 atoms): 21 s (162 k-points) and 2.0 min (1,080 k-points) on 4 vCPUs (AMD EPYC).", "Together these used 4.1 vCPU-hours.", "Its runs, timed or not, include those on the perfect crystal, but not any shared ones behind its element's energy."]}}